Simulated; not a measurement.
{"subject": "a clean grain boundary", "material": "Au (fcc)", "boundary": "Σ11 (332)[1-10] symmetric tilt boundary", "method": "Plane-wave PAW DFT in our DFT code, at 0 K, without vibrations or spin–orbit coupling. The cell is a periodic bicrystal of 58 atoms, with two equivalent boundaries about 13 Å apart. r²SCAN relaxed its atoms (to 0.01 eV/Å, from a shaken start in place of the program's test for saddles) and its third vector, with the other two held at r²SCAN's bulk lattice. The boundary's energy is the bicrystal's excess over the perfect crystal, on the same k-points in the plane. The work of separation is the energy to part one boundary into two faces in the same repeat, so it has no plastic work and no larger reconstruction. The faces are as the cut leaves them, and may keep part of the boundary. r²SCAN relaxed the faces on a coarser mesh, and their energy is on the bicrystal's. The values in PBEsol and RPBE are single points on r²SCAN's structures, scaled evenly to each method's own bulk volume. The bicrystal's mesh has 156 k-points, a Gaussian smearing of 0.15 eV is extrapolated to none, and the smooth cutoff's middle is 450 eV in r²SCAN, 450 eV in PBEsol and 450 eV in RPBE. The search for lower electronic states was on for these energies.", "search": "Potentials only proposed the structures. 1,320 trials, many with annealing, varied the grains' slide and the boundary's number of atoms, in repeats of up to 2 coincidence cells. Most ran on the learned potential NEP89, and the learned potential PET-MAD ranked the best. The first two searches, which were independent, ended on the same energy. r²SCAN relaxed 4 candidates, and this is the lowest that ended soundly, or the simplest within 0.003 J/m² plus 0.7% of it. The cut is the weakest that the potential found among 46 flat and wavy ones.", "lab_check": "This sort missed its lab check, of clean boundaries in metals. The median of three of our higher-energy boundaries stood for a polycrystal. The energies were measured hot, and ours are at 0 K. Works of separation are unchecked.", "our_tests": "These are of samples from all our crystals. Of 62 boundaries searched again, about three times as long and from other seeds, 4 fell by 3 to 5% in energy and no other by over 1%. In 30, grains 1.7 times as thick changed the energy by 1.3% on average (at most 6.5%), and the excess volume by 0.03 Å (10% of its mean). Relaxing 13 again, with no symmetry and the program's own tolerances and test for saddles, left 12 within 0.5%, while one grain of the other transformed. On six, VASP's r²SCAN was within 3% of our DFT code's in the work of separation, and in the energy within 4%, or 0.003 J/m² for a twin of 0.02.", "geometry": {"relation": "The upper grain is the lower one turned by 180° about the boundary's normal.", "disorientation_deg": 50.5, "lower_grain's_directions": {"x": "[1-10]", "y": "[11-3]"}, "r²SCAN_lattice_constants_A": [4.124, 4.124, 4.124], "in_series": ["symmetric tilt about [1-10], at 129.5° (the tilt angle, which is 0° on (001))", "the misorientation of the (113) twin, on other planes through [1-10], at 90.0° (the plane's inclination to (113))"]}, "boundary_energy_J_m2": {"r²SCAN": 0.331, "PBEsol": 0.443, "RPBE": 0.265}, "work_of_separation_J_m2": {"r²SCAN": 1.52, "PBEsol": 1.7, "RPBE": 0.84}, "agreement": "The methods agree on the sign of the boundary's energy, and span 54% of r²SCAN's value. The methods agree on the sign of the work of separation, and span 57% of r²SCAN's value.", "r²SCAN_plain_faces": {"about": "r²SCAN relaxed the perfect crystal's slab, 14 Å thick or more and in its smallest repeat, at the flat cut on this plane that the potential found weakest. Where the grains' planes differ, it's the mean of their two slabs. The work to those faces is the work of that cleaving less the boundary's energy.", "work_of_cleaving_the_perfect_crystal_J_m2": 1.85, "work_of_separation_to_those_faces_J_m2": 1.52}, "r²SCAN_form": {"about": "A bond joins atoms within 3.52 Å. An atom is disturbed if its nearest shells, of twelve or more atoms, lie, as a root mean square, over a tenth of the shortest bond from their places in either grain. A hole's radius is the distance from its middle to the nearest nucleus. Counts are for one boundary.", "excess_volume_A3_per_A2": 0.3, "repeat_in_coincidence_cells": 1, "repeat's_area_A2": 39.9, "the_boundary's_plane_is": "a glide plane", "disturbed_atoms_per_nm2": 30.1, "net_bonds_missing_per_nm2": 15.0, "bonds_cut_in_separation_per_nm2": 30.1, "shortest_distances_A": {"bicrystal": {"Au–Au": 2.74}, "bulk": {"Au–Au": 2.92}}, "roomiest_hole's_radius_A": {"bicrystal": 2.29, "bulk": 2.06}}, "r²SCAN_sites": {"about": "The 7 most disturbed of the boundary's unlike sites, and then the bulk's.", "columns": ["element", "height_over_the_boundary_A", "in_each_repeat", "bonds", "shortest_bond_A", "mean_bond_A", "voronoi_volume_A3", "bader_charge_e"], "rows": [["Au", 1.9, 2, 11, 2.86, 2.95, 19.2, 0.01], ["Au", 0.61, 2, 10, 2.74, 2.84, 17.8, -0.02], ["Au", 1.75, 2, 12, 2.83, 2.91, 17.4, 0.0], ["Au", 1.31, 2, 10, 2.74, 2.89, 19.1, -0.01], ["Au", 2.56, 2, 11, 2.8, 2.9, 18.3, -0.01], ["Au", 0.61, 2, 12, 2.84, 2.97, 18.7, 0.0], ["Au", 3.06, 2, 12, 2.75, 2.94, 17.9, 0.0], ["Au", "bulk", null, 12, 2.92, 2.92, 17.5, 0.0]]}, "r²SCAN_other_forms": [{"repeat_in_coincidence_cells": 1, "boundary_energy_J_m2": 0.335, "excess_volume_A3_per_A2": 0.33}, {"repeat_in_coincidence_cells": 1, "boundary_energy_J_m2": 0.348, "excess_volume_A3_per_A2": 0.33}], "r²SCAN_structure": {"about": "The relaxed bicrystal, in Cartesian Å. One boundary lies at z = 13.05, and the other at about 0.", "cell": [[2.916, 0.0, 0.0], [0.0, 13.679, 0.0], [0.0, 0.0, 26.1]], "atoms": ["Au 0.00 2.84 0.61", "Au 1.46 5.38 0.61", "Au 0.00 7.71 1.31", "Au 1.46 10.26 1.75", "Au 0.00 12.76 1.90", "Au 1.46 1.46 2.56", "Au 0.00 4.07 3.06", "Au 1.46 6.50 3.48", "Au 0.00 9.01 3.94", "Au 1.46 11.53 4.28", "Au 0.00 0.28 4.72", "Au 1.46 2.78 5.20", "Au 0.00 5.29 5.68", "Au 1.46 7.77 6.13", "Au 0.00 10.26 6.53", "Au 1.46 12.75 6.92", "Au 0.00 1.55 7.37", "Au 1.46 4.06 7.85", "Au 0.00 6.56 8.33", "Au 1.46 8.99 8.77", "Au 0.00 11.51 9.11", "Au 1.46 0.34 9.57", "Au 0.00 2.76 9.99", "Au 1.46 5.38 10.49", "Au 0.00 7.76 11.15", "Au 1.46 10.26 11.30", "Au 0.00 12.81 11.74", "Au 0.00 4.00 12.44", "Au 1.46 1.46 12.44", "Au 1.46 8.30 13.66", "Au 0.00 10.84 13.66", "Au 0.00 5.97 14.36", "Au 1.46 3.42 14.80", "Au 0.00 0.92 14.95", "Au 1.46 12.22 15.61", "Au 0.00 9.60 16.11", "Au 1.46 7.18 16.53", "Au 0.00 4.67 16.99", "Au 1.46 2.15 17.33", "Au 0.00 13.40 17.77", "Au 1.46 10.90 18.25", "Au 0.00 8.39 18.73", "Au 1.46 5.91 19.18", "Au 0.00 3.42 19.58", "Au 1.46 0.93 19.97", "Au 0.00 12.13 20.42", "Au 1.46 9.62 20.90", "Au 0.00 7.12 21.38", "Au 1.46 4.69 21.82", "Au 0.00 2.17 22.16", "Au 1.46 13.34 22.62", "Au 0.00 10.91 23.04", "Au 1.46 8.30 23.54", "Au 0.00 5.92 24.20", "Au 1.46 3.42 24.35", "Au 0.00 0.87 24.79", "Au 0.00 9.68 25.49", "Au 1.46 12.22 25.49"]}, "run_times": ["search for the boundary's low forms, on the learned potential NEP89 (in LAMMPS) and the learned potential PET-MAD, 2 runs: 311 to 370 s each on 16 vCPUs (AMD EPYC).", "r²SCAN relaxation of the bulk, in our DFT code (1 atoms): 11 s on 16 vCPUs (AMD EPYC).", "r²SCAN relaxation of one form of the boundary, with single points of it and of the perfect crystal, in our DFT code, 4 runs (58 to 114 atoms): 197 to 722 s each on 16 vCPUs (AMD EPYC, Intel Xeon, Intel Xeon 6975P-C).", "r²SCAN single points of the bicrystal and the perfect crystal, in our DFT code, 3 runs (58 to 64 atoms): 977 to 1,770 s each on 16 vCPUs (AMD EPYC).", "search for the weakest cut, on the learned potential PET-MAD (58 atoms): 101 s on 16 vCPUs (AMD EPYC).", "r²SCAN relaxation and single point of the cleaved cell, in our DFT code, 2 runs (32 to 58 atoms): 564 to 1,140 s each on 16 vCPUs (AMD EPYC).", "PBEsol relaxation of the bulk, in our DFT code (1 atoms): 11 s on 16 vCPUs (AMD EPYC).", "PBEsol single points of the bicrystal and the perfect crystal, in our DFT code (30 atoms): 385 s on 16 vCPUs (AMD EPYC).", "PBEsol single point of the cleaved cell, in our DFT code (58 atoms): 646 s on 16 vCPUs (Intel Xeon).", "RPBE relaxation of the bulk, in our DFT code (1 atoms): 11 s on 16 vCPUs (AMD EPYC).", "RPBE single points of the bicrystal and the perfect crystal, in our DFT code (30 atoms): 430 s on 16 vCPUs (AMD EPYC).", "RPBE single point of the cleaved cell, in our DFT code (58 atoms): 626 s on 16 vCPUs (AMD EPYC).", "search for the perfect crystal's weakest flat cut, on the learned potential PET-MAD (32 atoms): 29 s on 8 vCPUs (AMD EPYC)."]}